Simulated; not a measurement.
{"formula": "La2FeGe3", "space_group": "Fmmm", "property": "relaxed structure and formation energy", "method": {"name": "r²SCAN", "program": "dft", "known_error": "On magnetic metals in our tests, it missed measured formation enthalpies by 0.08 eV per atom and volumes by 2% on average. Its competing phases and elements may have used any of our builds. Put on one zero, their energies agreed within 0.13 meV per atom in nine of ten, but about one magnetic run in fifty ended in another state."}, "notes": ["A learned potential took the relaxation's first steps, and DFT finished it. No distortion of lower symmetry was looked for, except any that an order of spins or orbitals brings, so the crystal may be unstable against one.", "The hull is built from a list of measured and predicted phases of these elements, in the same method. Most of those were relaxed by a learned potential and then loosely by DFT, which in a few left the potential's cell as it was.", "In our tests the cohesive energies of 22 transition metals missed by 0.4 eV per atom on average, and a compound carries its elements' errors in proportion.", "The states at the Fermi level are averaged over about 0.1 eV.", "A label such as La1 counts that element's sites, in the structure's order.", "The formation energy is relative to double hcp La, ferromagnetic bcc Fe and diamond Ge.", "Our list of phases has no other structure of this formula, so none was compared.", "r²SCAN puts the magnetic metals Cr, Fe and Co too low in energy beside many of their compounds, so one that has been made can seem unstable, most of all where that element is among its competing phases. In our tests, the formation energies of CoSb, Co₂P, Zr₂Co, HfCo₂, FeGe, FeSi and Cr₃Si lay about 0.1 to 0.2 eV per atom above measured ones, but those of Pt's alloys with Cr or Fe (CrPt₃, FePt, FePt₃ and Fe₃Pt) lay about as far below.", "r²SCAN can give a metal moments that are too large, or that the real one lacks, and can choose the wrong order."], "structure": {"cell": {"a": 8.539, "b": 8.775, "c": 14.707}, "sites": [["La", "8f", 0.25, 0.25, 0.25], ["La", "8h", 0, 0.2442, 0], ["Fe", "8i", 0, 0, 0.335], ["Ge", "8i", 0, 0, 0.1732], ["Ge", "16n", 0.2393, 0, 0.4139]], "relaxed_in": "r²SCAN", "before_relaxation": {"source": "a calculated one from the Alexandria database", "space_group": "Fmmm", "cell": {"a": 8.545, "b": 8.697, "c": 14.774}, "sites": [["La", "8f", 0.25, 0.25, 0.25], ["La", "8h", 0, 0.2458, 0], ["Fe", "8i", 0, 0, 0.3337], ["Ge", "8i", 0, 0, 0.1737], ["Ge", "16n", 0.2375, 0, 0.4133]]}}, "values": {"formation_energy_eV_per_atom": -0.696, "energy_above_hull_meV_per_atom": 31, "cohesive_energy_eV_per_atom": 4.72, "band_gap_eV": 0.0, "states_at_fermi_level_per_eV_per_atom": 0.24, "unenhanced_sommerfeld_coefficient_mJ_per_K2_per_mol_of_atoms": 0.57, "density_g_per_cm3": 6.65, "volume_Å3_per_atom": 22.96, "magnetic_order": "antiferromagnetic", "kind_of_order_is_decided_in_this_method": true, "net_moment_μB_per_formula_unit": 0.0, "dimensions_of_bonding": 3, "is_polar": false, "nearest_neighbours_Å": {"Fe–Ge": 2.35, "La–Ge": 3.26}, "neighbours": {"La1": "8 Ge at 3.26 Å and 4 Fe at 3.31 Å", "La2": "10 Ge (4 at 3.29, 2 at 3.33 and 4 at 3.34 Å) and 2 Fe at 3.31 Å", "Fe": "3 Ge (2 at 2.35 and 1 at 2.38 Å) and 6 La at 3.31 Å", "Ge1": "1 Fe at 2.38 Å, 2 Ge at 2.57 Å and 6 La (4 at 3.26 and 2 at 3.33 Å)", "Ge2": "1 Fe at 2.35 Å, 2 Ge at 2.53 and 2.57 Å and 6 La (2 at 3.26, 2 at 3.29 and 2 at 3.34 Å)"}, "lowest_mixture_of_other_formulas": [{"formula": "La3Ge5", "space_group": "Fdd2", "share_of_atoms": 0.667, "formation_energy_eV_per_atom": -0.855, "structure_is_from": "the Materials Project"}, {"formula": "LaGe", "space_group": "Cmcm", "share_of_atoms": 0.167, "formation_energy_eV_per_atom": -0.942, "structure_is_from": "the Materials Project"}, {"formula": "Fe", "share_of_atoms": 0.167}], "energy_above_that_mixture_meV_per_atom": 31}, "notes_on_the_results": {"notes": ["It has no gap, as the valence and conduction bands overlap, by at least 0.31 eV."]}, "run_times": {"relaxation_and_ground_state": ["The learned potential PET-OMat, first guess at the structure, which DFT may not use (12 atoms): 10 s on 4 vCPUs (Intel Xeon).", "r²SCAN single point, 2 runs (12 atoms): 18 s (32 k-points, spin-polarised) and 18 s (192 k-points, light settings) on 4 vCPUs.", "r²SCAN single point, 14 runs (spin-polarised): from 11 s (12 atoms, 192 k-points, light settings) to 45 s (24 atoms, 180 k-points) on 16 vCPUs (AMD EPYC), summing to 5.3 min.", "r²SCAN relaxation, 2 runs (spin-polarised, 5 steps): 31 s (24 atoms, 72 k-points) and 44 s (12 atoms, 147 k-points) on 16 vCPUs (AMD EPYC).", "r²SCAN single point with band energies, 3 runs (24 atoms, 180 k-points, spin-polarised): from 37 s (bands at 15 k-points) to 99 s (bands at 92 k-points) on 16 vCPUs, summing to 2.9 min.", "Together these used 2.6 vCPU-hours."]}}